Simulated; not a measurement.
{"formula": "SiO2", "space_group": "C2/c", "property": "relaxed structure and formation energy", "method": {"name": "r²SCAN", "program": "dft", "known_error": "On oxides and halides in our tests, it missed measured formation enthalpies by 0.07 eV per atom and volumes by 1% on average. Its competing phases and elements may have used any of our builds. Put on one zero, their energies agreed within 0.13 meV per atom in nine of ten, but about one magnetic run in fifty ended in another state."}, "notes": ["A learned potential took the relaxation's first steps, and DFT finished it. No distortion of lower symmetry was looked for, except any that an order of spins or orbitals brings, so the crystal may be unstable against one.", "The hull is built from a list of measured and predicted phases of these elements, in the same method. Most of those were relaxed by a learned potential and then loosely by DFT, which in a few left the potential's cell as it was.", "A label such as Si1 counts that element's sites, in the structure's order.", "The measured crystal that matches it was made under high pressure, and may be only metastable at normal pressure.", "The formation energy is relative to diamond Si and O₂ molecules.", "A real form can lie above another if it is made at high pressure or temperature. DFT can also misrank two forms, as r²SCAN puts rutile above anatase, and hcp Co above bcc.", "The gap in r²SCAN is typically 20 to 30% too narrow, by our tests."], "values": {"formation_energy_eV_per_atom": -3.007, "energy_above_hull_meV_per_atom": 14, "cohesive_energy_eV_per_atom": 6.46, "band_gap_eV": 6.53, "gap_is_direct": false, "least_direct_gap_eV": 6.71, "density_g_per_cm3": 2.9, "volume_Å3_per_atom": 11.46, "magnetic_order": "none", "dimensions_of_bonding": 3, "is_polar": false, "nearest_neighbours_Å": {"Si–O": 1.6}, "neighbours": {"Si1 and Si2": "4 O at 1.60 to 1.62 Å [SiO₄ tetrahedron]", "O1": "2 Si at 1.60 Å (180° apart)", "O2, O3, O4 and O5": "2 Si at 1.61 to 1.62 Å (137 to 150° apart)"}, "shortest_distances_of_other_pairs_Å": {"Si–Si": 3.02}, "lowest_mixture_of_other_formulas": [{"formula": "Si6O13", "space_group": "C2/m", "share_of_atoms": 0.745, "formation_energy_eV_per_atom": -2.693, "structure_is_from": "the Materials Project"}, {"formula": "Si5O8", "space_group": "P1", "share_of_atoms": 0.255, "formation_energy_eV_per_atom": -2.453, "structure_is_from": "the Materials Project"}], "energy_above_that_mixture_meV_per_atom": -376}, "measured": ["Measured at an unlisted temperature: a = 7.137 Å, b = 12.372 Å, c = 7.120 Å and β = 119.57° (Angel et al., Physics and Chemistry of Minerals, 2003; COD 9007161). That crystal was made under high pressure. The relaxed volume is 0.6% larger. In the measured cell, the relaxed fractional coordinates put every atom within 0.02 Å of its measured place.", "The measured enthalpy of formation is −3.136 eV per atom, at 298.15 K, from phase equilibria with quartz, taken here to be of the form with space group C2/c (assessed by Hemingway et al., American Mineralogist, 1998).", "The measured bulk modulus is 103 GPa, in a fit that includes two high-pressure phases, at room temperature, by x-ray diffraction under pressure, on single crystals (Bykova et al., Nature Communications, 2018).", "The measured isotropic shear modulus is 60.2 GPa, on a polycrystal (Kulik et al., Journal of the American Ceramic Society, 2019).", "The measured hardness is 10.9 GPa, a Vickers hardness, under 4.9 N, by indentation, on a polycrystal (Kulik et al., Journal of the American Ceramic Society, 2019).", "The measured longitudinal speed of sound is 8.19 km/s, by Voigt–Reuss–Hill averaging, on a single crystal (quoted by Kieffer, Reviews of Geophysics and Space Physics, 1979).", "The measured transverse speed of sound is 4.59 km/s, by Voigt–Reuss–Hill averaging, on a single crystal (quoted by Kieffer, Reviews of Geophysics and Space Physics, 1979).", "The measured Debye temperature is 676 K, from the elastic constants (assessed by Kieffer, Reviews of Geophysics and Space Physics, 1979).", "The measured heat capacity is 14.97 J/(K·mol of atoms), at 298.15 K, by adiabatic calorimetry (Hemingway et al., American Mineralogist, 1998).", "The measured standard entropy is 13.46 J/(K·mol of atoms), at 298.15 K, by adiabatic calorimetry (Hemingway et al., American Mineralogist, 1998).", "The measured refractive index is 1.594, for visible light polarised along b (assessed by Fleischer et al., U.S. Geological Survey Bulletin 1627, 1984). In this crystal's measurements, a, b and c should be those of about 7.14, 12.37 and 7.12 Å. They haven't been renamed to suit the calculated cell, which may name its axes otherwise, as may the papers.", "A measured enthalpy of formation is usually for about 298 K, and from the elements in their standard states. It includes zero-point motion and the heat that the compound and its elements take up from 0 K, which a calculated formation energy leaves out.", "Measured on SiO2 (quartz, P3121): band gap 9.0 eV (approximate).", "Measured: cohesive energy 6.3685 eV per atom (coesite, 0 K).", "Measured: cohesive energy 1853.9 kJ/mol, or 6.4049 eV per atom (coesite, 298 K, enthalpy of atomisation from thermochemical data).", "Measured: density 2.62 g/cm³ (low moganite, 298 K, crystallographic).", "Measured: density 2270 kg/m³ (α tridymite).", "Measured: formation enthalpy -216.4 kcal/mol (coesite).", "Measured: formation enthalpy -906.9 kJ/mol (coesite, 298 K, assessed from calorimetry and phase equilibria).", "Measured: formation enthalpy -907.6 kJ/mol, or -3.136 eV/atom (coesite, 298 K, assessed for consistency with phase equilibria).", "Measured on SiO2 (P42/mnm): optical gap 8.75 eV (single crystal, 290 K, optical absorption threshold).", "Measured: volume 11.38 Å³/atom (diffraction).", "Measured: volume 11.39 Å³/atom (diffraction)."], "structure": {"cell": {"a": 7.148, "b": 12.396, "c": 7.134, "beta": 119.56}, "sites": [["Si", "8f", 0.1822, 0.1415, 0.0725], ["Si", "8f", 0.216, 0.4081, 0.4588], ["O", "4c", 0.25, 0.25, 0], ["O", "4e", 0, 0.3659, 0.25], ["O", "8f", 0.0759, 0.1261, 0.5606], ["O", "8f", 0.209, 0.4617, 0.977], ["O", "8f", 0.2343, 0.3536, 0.6721]], "relaxed_in": "r²SCAN", "before_relaxation": {"source": "a measured one from the Crystallography Open Database", "space_group": "C2/c", "cell": {"a": 7.137, "b": 12.372, "c": 7.12, "beta": 119.57}, "sites": [["Si", "8f", 0.1821, 0.1416, 0.0724], ["Si", "8f", 0.2161, 0.408, 0.4593], ["O", "4c", 0.25, 0.25, 0], ["O", "4e", 0, 0.3664, 0.25], ["O", "8f", 0.0761, 0.1268, 0.5598], ["O", "8f", 0.2116, 0.4619, 0.9789], ["O", "8f", 0.233, 0.3538, 0.672]]}}, "notes_on_the_results": {"notes": ["Through its 4 O, each Si shares corners with 4 Si (Si–O–Si 137 to 180°).", "The crystal lies 14 meV per atom above another structure of this formula, a measured one (COD 9005017) in space group P3_221. That structure has a formation energy of −3.021 eV per atom and 12.6 Å³ per atom, and is listed with 9 atoms in its primitive cell. On its own mesh of k-points, that structure's gap is 6.6 eV in r²SCAN.", "The relaxed crystal is itself among the listed phases, one from the Materials Project, and the Materials Project or the COD lists a sample in its space group.", "No moments survive from a start with parallel spins.", "The band gap is indirect, from the zone-boundary point k = (0, 1, 0) to Γ. The least direct gap lies at Γ. Here k is in the reciprocal axes of the conventional cell."]}, "run_times": {"relaxation_and_ground_state": ["r²SCAN single point, 2 runs (24 atoms): 13 s (135 k-points) and 16 s (40 k-points, spin-polarised) on 4 vCPUs (AMD EPYC 9R45).", "r²SCAN relaxation (24 atoms, 40 k-points, 5 steps): 16 s on 4 vCPUs (Intel Xeon Platinum 8488C).", "r²SCAN single point with band energies, 2 runs (24 atoms, 40 k-points): 15 s (bands at 79 k-points) and 16 s (bands at 10 k-points) on 4 vCPUs (AMD EPYC).", "Together these used 5.1 vCPU-minutes."]}}